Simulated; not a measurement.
{"formula": "Na3AlP2", "space_group": "Ibam", "property": "surface energy and band edges", "of": {"face": "(1 2 1)", "termination": "Na, with Na at 0.46 Å and NaAl at 0.67 Å beneath it as cut"}, "method": {"name": "r²SCAN on a slab, with HSE06 for the band edges that are marked so", "program": "dft", "known_error": "In our tests on ten faces, ionisation energies were on average 0.4 eV off in HSE06 and 0.8 in r²SCAN, and up to 1.1 and 1.7 too low (MgO), and seven faces' affinities 0.3 and 0.4 eV off on average, and up to 0.9 and 1.2; the surface energy is untested."}, "notes": ["The cut breaks 11.1 Na–P (2.86 to 3.23 Å) and 2.8 Al–P (2.41 Å) bonds per nm², for the two new faces together.", "The slab is bare and stoichiometric. A learned potential (PET-OMat) chose its cut and starting positions, from which r²SCAN relaxed it, with its middle held. A reconstruction may have been missed.", "The remaining notes are on the crystal's structure and ground state.", "The gap in r²SCAN is typically 20 to 30% too narrow, by our tests."], "caution": "Some of these results are doubtful; see the notes after them.", "values": {"surface_energy_J_per_m2": 0.46, "ionisation_energy_eV": 3.32, "electron_affinity_eV": 1.45, "ionisation_energy_hse06_eV": 3.59, "electron_affinity_hse06_eV": 1.4, "gap_at_face_eV": 1.87, "tensile_surface_stress_averaged_over_directions_N_per_m": 0.5, "outer_atoms_move_out_from_slab_middle_A": {"Na": -0.3}}, "structure": {"cell": {"a": 6.758, "b": 13.198, "c": 6.003}, "sites": [["Na", "4a", 0, 0, 0.25], ["Na", "8j", 0.1881, 0.3091, 0], ["Al", "4b", 0.5, 0, 0.25], ["P", "8j", 0.1975, 0.6013, 0]], "relaxed_in": "r²SCAN", "starting_structure": "a measured one from the Crystallography Open Database", "slab": {"atoms": 60, "thickness_A": 18.6, "surface_cell": {"a": 8.0, "b": 9.04, "gamma": 86.2}}}, "ground_state": {"method": "r²SCAN", "program": "dft", "energy_above_hull_meV_per_atom": 0, "magnetic_order": "none"}, "notes_on_the_results": {"notes": ["Another cut of this face, which the learned potential puts about as low or lower, wasn't calculated to the end or failed a check."]}, "run_times": {"this_property": ["The learned potential PET-OMat, first guess at the structure, which DFT may not use (12 atoms): 10 s on 4 vCPUs (AMD EPYC).", "The learned potential PET-OMat, screening and relaxations of candidate slabs, 3 runs (at most 128 atoms): from 80 s (1 face) to 5.9 min (12 faces) on 16 vCPUs (AMD EPYC), summing to 8.7 min.", "r²SCAN relaxation in a fixed cell, 7 runs (cell with vacuum): from 8 s (24 atoms, 9 k-points, 4 steps) to 30 s (36 atoms, 6 k-points, 9 steps) on 16 vCPUs (AMD EPYC), summing to 2.0 min.", "r²SCAN single point, 7 runs: from 8 s (12 atoms, 48 k-points) to 24 s (36 atoms, 12 k-points, cell with vacuum) on 4 vCPUs, summing to 95 s.", "r²SCAN single point, 6 runs (cell with vacuum): from 10 s (36 atoms, 4 k-points) to 24 s (60 atoms, 9 k-points) on 16 vCPUs (AMD EPYC), summing to 86 s.", "r²SCAN single point with band energies, 3 runs (cell with vacuum): from 19 s (36 atoms, 12 k-points, bands at 16 k-points) to 55 s (60 atoms, 9 k-points, bands at 17 k-points) on 16 vCPUs (AMD EPYC), summing to 1.7 min.", "r²SCAN single point with band energies (12 atoms, 32 k-points, bands at 1 k-point): 7 s on 4 vCPUs (AMD EPYC).", "HSE06 single point with band energies (12 atoms, 32 k-points, bands at 3 k-points): 13 s on 16 vCPUs (AMD EPYC).", "HSE06 single point, 3 runs (4 k-points, cell with vacuum): from 16 s (24 atoms) to 43 s (36 atoms) on 16 vCPUs (AMD EPYC), summing to 80 s.", "Together these used 4.2 vCPU-hours.", "These runs were for 4 cuts of its faces together."]}}